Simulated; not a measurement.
{"series": "Core levels after a step on several surfaces: first SnMe₄ binds at X–H and loses Me as CH₄; and in this step H₂O replaces the grafted group's Me with OH, releasing CH₄", "what_changes": "the surface", "about": "These values are gathered from the members' own records, and the series may have further members that aren't given here. A pair of members is compared in the methods that have both. The methods disagree on it if two put it in opposite orders, each by more than any stated margin, and it's otherwise too close to tell if one is within that margin. Signs are counted likewise. A percentage is null where the mean size is within the margin. Agreement between methods doesn't show that they're right.", "quantities": [{"quantity": "Sn 3d5/2 binding energy from the clean face's vacuum level, in eV", "methods_and_checks": ["Plane-wave PAW DFT in VASP 6.6.1, as the difference of total energies with and without a core hole, corrected on a surface for the hole's periodic images. Each functional takes the same structure, which r²SCAN+rVV10 in our DFT code relaxed, mostly from a learned potential's proposal. Each element's binding energies are tied to one measured line, so the functionals' agreement on their size shows little, and it's their changes between members that test them. The runs have a frozen core, and on our test molecules r²SCAN's 2p shifts of Al, Si, P and S were on average 6 to 7% larger than all-electron PySCF's, by up to 0.6 eV, and some metals' were off by as large a share or more. A small shift whose initial- and final-state parts nearly cancel can be off by a larger one. A member with unlike atoms of an element gives the sort that its note names. Unless the quantity names an element, that atom can be of another element from one member to the next, as the one that binds comes first. Outside metals each face has its own zero, its vacuum level, so a change of binding energy between faces includes that of their potentials, and spectra wouldn't show it as it stands. Members can differ in their site and coverage, and their own records have the known errors."], "members": [{"member": "amorphous InGaZnO₄ with 6.9 OH per nm²", "note": "3d5/2 of Sn in C2H7OSn, bonded to O and 2 C, and to O of the surface; its sort is unchecked against measurements", "r²SCAN": 491.83, "HSE06": 491.93, "PBEsol": 491.59}, {"member": "hydroxylated wurtzite ZnO(0001), with 5.6 bridging OH per nm²", "note": "3d5/2 of Sn in C2H7OSn, bonded to O and 2 C, and to O of the surface; its own record has a doubt; its sort is unchecked against measurements", "r²SCAN": 489.95, "HSE06": 490.04, "PBEsol": 489.8}], "agreement": {"margin": 0.1, "all methods": {"on_each_member's_sign": {"agree": 2, "disagree": 0}, "on_each_pair's_order": {"agree": 1, "disagree": 0}}, "HSE06 against r²SCAN": {"on_each_member's_sign": {"agree": 2, "disagree": 0}, "on_each_pair's_order": {"agree": 1, "disagree": 0}, "mean_difference": 0.095, "mean_absolute_difference_as_percent_of_the_mean_size": 0.0, "mean_absolute_difference_in_changes_between_members_as_percent_of_their_mean_size": 0.5}, "PBEsol against r²SCAN": {"on_each_member's_sign": {"agree": 2, "disagree": 0}, "on_each_pair's_order": {"agree": 1, "disagree": 0}, "mean_difference": -0.195, "mean_absolute_difference_as_percent_of_the_mean_size": 0.0, "mean_absolute_difference_in_changes_between_members_as_percent_of_their_mean_size": 4.8}}}, {"quantity": "O 1s binding energy from the clean face's vacuum level, in eV", "methods_and_checks": ["Plane-wave PAW DFT in VASP 6.6.1, as the difference of total energies with and without a core hole, corrected on a surface for the hole's periodic images. Each functional takes the same structure, which r²SCAN+rVV10 in our DFT code relaxed, mostly from a learned potential's proposal. Each element's binding energies are tied to one measured line, so the functionals' agreement on their size shows little, and it's their changes between members that test them. The runs have a frozen core, and on our test molecules r²SCAN's 2p shifts of Al, Si, P and S were on average 6 to 7% larger than all-electron PySCF's, by up to 0.6 eV, and some metals' were off by as large a share or more. A small shift whose initial- and final-state parts nearly cancel can be off by a larger one. A member with unlike atoms of an element gives the sort that its note names. Unless the quantity names an element, that atom can be of another element from one member to the next, as the one that binds comes first. Outside metals each face has its own zero, its vacuum level, so a change of binding energy between faces includes that of their potentials, and spectra wouldn't show it as it stands. Members can differ in their site and coverage, and their own records have the known errors."], "members": [{"member": "amorphous InGaZnO₄ with 6.9 OH per nm²", "note": "1s of O in C2H7OSn, bonded to H and Sn; its sort is unchecked against measurements", "r²SCAN": 536.11, "HSE06": 536.12, "PBEsol": 536.08}, {"member": "hydroxylated wurtzite ZnO(0001), with 5.6 bridging OH per nm²", "note": "1s of O in C2H7OSn, bonded to H and Sn, and to Zn of the surface; its own record has a doubt; its sort is unchecked against measurements", "r²SCAN": 534.46, "HSE06": 534.44, "PBEsol": 534.51}], "agreement": {"margin": 0.1, "all methods": {"on_each_member's_sign": {"agree": 2, "disagree": 0}, "on_each_pair's_order": {"agree": 1, "disagree": 0}}, "HSE06 against r²SCAN": {"on_each_member's_sign": {"agree": 2, "disagree": 0}, "on_each_pair's_order": {"agree": 1, "disagree": 0}, "mean_difference": -0.005, "mean_absolute_difference_as_percent_of_the_mean_size": 0.0, "mean_absolute_difference_in_changes_between_members_as_percent_of_their_mean_size": 1.8}, "PBEsol against r²SCAN": {"on_each_member's_sign": {"agree": 2, "disagree": 0}, "on_each_pair's_order": {"agree": 1, "disagree": 0}, "mean_difference": 0.01, "mean_absolute_difference_as_percent_of_the_mean_size": 0.0, "mean_absolute_difference_in_changes_between_members_as_percent_of_their_mean_size": 4.8}}}, {"quantity": "C 1s binding energy from the clean face's vacuum level, in eV", "methods_and_checks": ["Plane-wave PAW DFT in VASP 6.6.1, as the difference of total energies with and without a core hole, corrected on a surface for the hole's periodic images. Each functional takes the same structure, which r²SCAN+rVV10 in our DFT code relaxed, mostly from a learned potential's proposal. Each element's binding energies are tied to one measured line, so the functionals' agreement on their size shows little, and it's their changes between members that test them. The runs have a frozen core, and on our test molecules r²SCAN's 2p shifts of Al, Si, P and S were on average 6 to 7% larger than all-electron PySCF's, by up to 0.6 eV, and some metals' were off by as large a share or more. A small shift whose initial- and final-state parts nearly cancel can be off by a larger one. A member with unlike atoms of an element gives the sort that its note names. Unless the quantity names an element, that atom can be of another element from one member to the next, as the one that binds comes first. Outside metals each face has its own zero, its vacuum level, so a change of binding energy between faces includes that of their potentials, and spectra wouldn't show it as it stands. Members can differ in their site and coverage, and their own records have the known errors."], "members": [{"member": "amorphous InGaZnO₄ with 6.9 OH per nm²", "note": "1s of C in C2H7OSn, bonded to 3 H and Sn; its sort is unchecked against measurements", "r²SCAN": 289.42, "HSE06": 289.53, "PBEsol": 289.39}, {"member": "hydroxylated wurtzite ZnO(0001), with 5.6 bridging OH per nm²", "note": "1s of C in C2H7OSn, bonded to 3 H and Sn; its own record has a doubt; its sort is unchecked against measurements", "r²SCAN": 287.95, "HSE06": 288.06, "PBEsol": 287.99}], "agreement": {"margin": 0.1, "all methods": {"on_each_member's_sign": {"agree": 2, "disagree": 0}, "on_each_pair's_order": {"agree": 1, "disagree": 0}}, "HSE06 against r²SCAN": {"on_each_member's_sign": {"agree": 2, "disagree": 0}, "on_each_pair's_order": {"agree": 1, "disagree": 0}, "mean_difference": 0.11, "mean_absolute_difference_as_percent_of_the_mean_size": 0.0, "mean_absolute_difference_in_changes_between_members_as_percent_of_their_mean_size": 0.0}, "PBEsol against r²SCAN": {"on_each_member's_sign": {"agree": 2, "disagree": 0}, "on_each_pair's_order": {"agree": 1, "disagree": 0}, "mean_difference": 0.005, "mean_absolute_difference_as_percent_of_the_mean_size": 0.0, "mean_absolute_difference_in_changes_between_members_as_percent_of_their_mean_size": 4.8}}}, {"quantity": "shift from the substrate's own line, of a surface atom that the species has changed, in eV", "methods_and_checks": ["Plane-wave PAW DFT in VASP 6.6.1, as the difference of total energies with and without a core hole, corrected on a surface for the hole's periodic images. Each functional takes the same structure, which r²SCAN+rVV10 in our DFT code relaxed, mostly from a learned potential's proposal. Each element's binding energies are tied to one measured line, so the functionals' agreement on their size shows little, and it's their changes between members that test them. The runs have a frozen core, and on our test molecules r²SCAN's 2p shifts of Al, Si, P and S were on average 6 to 7% larger than all-electron PySCF's, by up to 0.6 eV, and some metals' were off by as large a share or more. A small shift whose initial- and final-state parts nearly cancel can be off by a larger one. A member with unlike atoms of an element gives the sort that its note names. Unless the quantity names an element, that atom can be of another element from one member to the next, as the one that binds comes first. Outside metals each face has its own zero, its vacuum level, so a change of binding energy between faces includes that of their potentials, and spectra wouldn't show it as it stands. Members can differ in their site and coverage, and their own records have the known errors."], "members": [{"member": "amorphous InGaZnO₄ with 6.9 OH per nm²", "note": "1s of surface O bonded to Ga and In, and to Sn of the species; its sort is unchecked against measurements", "r²SCAN": 1.31, "HSE06": 1.36, "PBEsol": 1.24}, {"member": "hydroxylated wurtzite ZnO(0001), with 5.6 bridging OH per nm²", "note": "2p3/2 of surface Zn bonded to 3 O, and to O of the species; its own record has a doubt; its sort is unchecked against measurements. Its polar slab has a field that, by a PBEsol test of one ending, lowers the top's lines against the substrate's own by roughly 0.2 eV, which can be most of a shift.", "r²SCAN": 0.09, "HSE06": 0.15, "PBEsol": 0.04}], "agreement": {"margin": 0.1, "all methods": {"on_each_member's_sign": {"agree": 1, "disagree": 0, "too_close_to_tell": 1}, "on_each_pair's_order": {"agree": 1, "disagree": 0}}, "HSE06 against r²SCAN": {"on_each_member's_sign": {"agree": 1, "disagree": 0, "too_close_to_tell": 1}, "on_each_pair's_order": {"agree": 1, "disagree": 0}, "mean_difference": 0.055, "mean_absolute_difference_as_percent_of_the_mean_size": 7.9, "mean_absolute_difference_in_changes_between_members_as_percent_of_their_mean_size": 0.8}, "PBEsol against r²SCAN": {"on_each_member's_sign": {"agree": 1, "disagree": 0, "too_close_to_tell": 1}, "on_each_pair's_order": {"agree": 1, "disagree": 0}, "mean_difference": -0.06, "mean_absolute_difference_as_percent_of_the_mean_size": 8.6, "mean_absolute_difference_in_changes_between_members_as_percent_of_their_mean_size": 1.6}}}]}